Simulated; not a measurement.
{"formula": "CaCo2Cl6", "space_group": "C2/m", "property": "magnetic ground state among collinear orders", "method": {"name": "r²SCAN+U+rVV10 (U = 2.3 eV on Co)", "program": "dft", "known_error": "On oxides and halides with a U in our tests, it told rightly whether a magnet has a net moment or is an antiferromagnet in 158 of 184, missed measured ordered moments by 0.3 μB on average, and gave an order to 10 of 11 that really have none. Its competing phases and elements may have used any of our builds. Put on one zero, their energies agreed within 0.13 meV per atom in nine of ten, but about one magnetic run in fifty ended in another state."}, "notes": ["The moments are spins alone, and a site's is that within a sphere whose radius is about 0.4 of its atom's shortest bond.", "A label such as Cl1 counts that element's sites, in the structure's order.", "In our tests on five chlorides and bromides, the gap in r²SCAN with a U was up to 1.5 eV too narrow."], "caution": "Some of these results are doubtful; see the notes after them.", "values": {"magnetic_order": "antiferromagnetic", "kind_of_order_is_decided_in_this_method": true, "net_moment_μB_per_formula_unit": 0.0, "site_moments_μB": {"Co": [2.59, -2.59], "Cl1": [0.05, -0.05], "Cl3": [0.03, -0.03]}, "list_of_orders": [{"order": "the ground state's order (spins opposed in all of the Co–Co pairs at 3.86 Å, half at 4.75 Å, half at 6.01 Å and all at 6.70 Å)", "energy_meV_per_magnetic_atom": -13.4}, {"order": "spins opposed in all of the Co–Co pairs at 3.86 Å, half at 4.75 Å, half at 6.01 Å and none at 6.70 Å", "energy_meV_per_magnetic_atom": -13.3}, {"order": "spins opposed in none of the Co–Co pairs at 3.86 Å, all at 4.75 Å, all at 6.01 Å and all at 6.70 Å", "energy_meV_per_magnetic_atom": -0.6}, {"order": "spins opposed in none of the Co–Co pairs at 3.86 Å, all at 4.75 Å, none at 6.01 Å and all at 6.70 Å", "energy_meV_per_magnetic_atom": -0.4}, {"order": "parallel spins", "energy_meV_per_magnetic_atom": 0}]}, "structure": {"cell": {"a": 12.352, "b": 3.859, "c": 9.896, "beta": 93.02}, "sites": [["Ca", "2a", 0, 0, 0], ["Co", "4i", 0.2799, 0, 0.287], ["Cl", "4i", 0.0996, 0, 0.247], ["Cl", "4i", 0.1618, 0, 0.6056], ["Cl", "4i", 0.3605, 0, 0.0784]], "relaxed_in": "r²SCAN+U+rVV10 (U = 2.3 eV on Co)", "starting_structure": "a calculated one from the Alexandria database"}, "ground_state": {"method": "r²SCAN+U+rVV10", "program": "dft", "energy_above_hull_meV_per_atom": 90}, "notes_on_the_results": {"notes": ["By their coarse meshes of k-points, the list's energies can be several meV off.", "Spins are opposed in all of the Co–Co pairs at 3.86 Å and in half at 4.73 Å. The spins form (110) layers 1.6 to 2.1 Å apart, two up and two down.", "This is the lowest state found from 16 collinear starts. The list's distances and energies, per Co, are from rougher runs with fewer k-points, on the structure relaxed from parallel spins. With the two compared states relaxed and with the full k-points, this state lies 13.7 meV per Co below parallel spins. The list leaves out further states, from −0.4 up.", "The electrons with a U may settle in several states, and this is the lowest that a search found in this cell."]}}